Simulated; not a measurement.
{"material": "amorphous SiO₂/largely crystalline HfO₂ with an oxide layer of 75% Tb and 25% P", "family": "dipole layers between amorphous silica and largely crystalline hafnia", "design": {"dopant": "Tb", "codopant": "P", "share": 25}, "added_cations_1e14_per_cm2": {"P": 1.81, "Tb": 5.44}, "method": "Learned potentials made this structure. NEP89 quenched the two films, and PET-MAD relaxed them, and then, with every mass set to 25 u, melted the middle of the stack at 5000 K, held it at 3200 K for 4.5 ps, cooled it to 1400 K in 9 ps and then to 100 K, and relaxed it. r²SCAN in our DFT code at 500 eV (PAW, Γ point, dipole correction) then relaxed it for up to 12 steps, towards 0.12 eV/Å. Atoms tagged 0 stayed where the potentials put them, and those tagged 2 moved as one body. The undoped stacks' and crystalline oxides' values were calculated beforehand in our DFT code, with the same PAW files. A threshold shift is the vacuum step of a blank, which is the same stack with a layer of HfO₂, less this stack's. The learned potential is poor for open 4f shells, so it melted Y in place of Tb, and only the DFT relaxation tells the two apart. There Tb is trivalent, with its 4f electrons held in the core, so their levels are left out of the gap. In trials with P alone, no chain of bonds joined the silica to the hafnia in 3 of 16 cells. The shift of such a cell is that of two separate faces with the oxide between them, and not of a bonded gate stack.", "check_against_measurements": "This method missed its check: for six elements, differences between mean shifts were 0.32 V off, where 0.25 was allowed and predicting no change gives 0.44. That supports a large change's direction, and not its size. The other quantities are unchecked. No measured shift was compared for P. No measured shift was compared for Tb.", "limits": "There is no silicon channel, gate metal or fixed charge, and the layer was put at the interface by hand. The potentials have no explicit long-range electrostatics. PET-MAD's energies favour large dipoles more than r²SCAN's do, so it probably exaggerates differences between layers. The slab's free faces can set its gap. The melt's height is fixed by an assumed volume for each oxide, which the added thickness mostly repeats.", "note": "This is one small glass. Its step scatters from glass to glass by 0.6 to 1.2 V, depending on the layer, so only the mean of many is a prediction. A state's shares are as our DFT code divides it among the atoms, and another division would give other shares.", "caution": "Some of these results are doubtful; see the notes after them.", "zero_of_the_shifts": "The blank only adds HfO₂ to HfO₂, which should shift nothing, yet its vacuum step lies 0.26 ± 0.05 V from that of the stack with no layer, for an unknown cause. So the zero of these shifts is unsure by about that much, and those from the blank were mostly more negative than the measured ones.", "threshold_shift_of_all_cells_V": {"mean": -0.314, "standard_error": 0.079, "cells": 126, "mean_from_the_stack_with_no_layer": -0.048}, "r2SCAN": {"vacuum_step_hafnia_less_silica_eV": -1.581, "slab_gap_eV": 4.264, "highest_filled_state_shares": {"Si": 0.03, "O": 0.95, "Hf": 0.0, "Tb": 0.01, "P": 0.0}, "lowest_empty_state_shares": {"Si": 0.0, "O": 0.4, "Hf": 0.6, "Tb": 0.0, "P": 0.0}, "threshold_shift_V": 0.314, "largest_force_left_eV_per_angstrom": 0.084, "dopants": {"P": {"effective_coordination_number": 3.91, "oxygen_bond_angstrom": 1.538, "share_of_its_oxygens_on_Si": 0.25, "share_of_its_oxygens_on_Hf": 0.25}, "Tb": {"effective_coordination_number": 5.64, "oxygen_bond_angstrom": 2.288, "share_of_its_oxygens_on_Si": 0.52, "share_of_its_oxygens_on_Hf": 0.38}}, "Si_O_Si_bridges": 42, "oxygens_on_one_Si": 12, "O_O_bonds": 0}, "structure_from_the_learned_potentials": {"cell_angstrom": [10.5, 10.5, 30.0], "elements": "Si O Si O O O O O O Si O O Si O O O Si O O O Si O O O Si O O O O O Si O Si Si Si Si Si Si O O O O O Si Si O O O Si O O Si O Si Si O O Si O Si O O O O Si O O O O O Si O O O O Hf O O O O Hf O O Hf O Hf Hf O O O O O Hf O Hf O Hf O Hf Hf Hf O Hf O Hf O Hf O Hf O O Hf O O Hf O Hf O O O O O O Hf Hf Hf Hf O O O O Hf O O O O O O O O O Hf O O O Tb O O O P Tb O O O Tb Tb O O Tb O P O Tb O O O", "tags": "1101011001111011100000001111101011110001110010010010100110011011100100011222211212221212111121121112121222112221121122111211122112222222111122121111111111111111111111", "positions_angstrom": [[0.971, 5.512, 13.26], [7.447, 0.768, 15.472], [9.562, 9.841, 6.771], [7.786, 5.986, 10.161], [8.583, 8.67, 6.163], [9.505, 3.42, 11.32], [0.726, 9.381, 12.606], [3.155, 3.699, 8.326], [9.185, 4.072, 6.066], [2.874, 6.926, 11.161], [1.966, 0.008, 10.501], [0.634, 1.516, 12.08], [7.472, 7.51, 9.948], [2.905, 9.26, 8.059], [4.316, 9.652, 10.147], [5.55, 3.508, 9.909], [2.784, 9.386, 9.666], [1.441, 1.63, 7.762], [7.373, 2.01, 6.246], [2.531, 6.176, 7.776], [7.741, 3.559, 6.697], [5.068, 5.57, 8.056], [2.299, 7.861, 5.835], [6.284, 1.317, 8.517], [1.483, 0.147, 12.072], [1.346, 3.092, 10.096], [8.183, 8.498, 11.062], [1.958, 6.259, 12.236], [8.71, 7.848, 15.703], [8.574, 0.166, 7.788], [8.53, 0.65, 14.327], [7.752, 3.458, 8.353], [5.041, 8.738, 11.238], [6.745, 2.613, 9.384], [8.194, 2.766, 11.974], [6.359, 4.583, 13.814], [7.122, 0.737, 7.261], [2.515, 6.272, 6.158], [0.587, 4.054, 7.782], [6.052, 9.565, 12.177], [8.507, 1.886, 13.286], [3.589, 5.737, 10.201], [2.121, 0.061, 5.858], [1.067, 1.28, 6.193], [7.439, 7.138, 15.027], [4.037, 5.784, 5.682], [10.129, 0.573, 5.858], [8.486, 9.822, 13.353], [3.575, 5.255, 8.61], [0.416, 9.106, 7.283], [7.222, 3.96, 12.54], [7.108, 8.424, 6.862], [1.022, 3.999, 12.707], [5.492, 5.781, 6.495], [1.964, 9.177, 6.733], [5.878, 7.582, 10.448], [5.637, 9.231, 18.611], [1.657, 3.068, 8.498], [7.347, 8.009, 8.421], [0.55, 3.016, 11.511], [2.183, 7.937, 10.124], [6.373, 9.893, 6.702], [3.955, 7.809, 11.994], [10.204, 6.413, 13.52], [7.501, 8.886, 12.496], [0.985, 2.749, 5.484], [1.237, 5.369, 5.61], [7.494, 2.019, 10.728], [6.233, 7.219, 6.229], [6.572, 4.59, 6.169], [0.334, 4.105, 6.181], [6.33, 7.312, 16.22], [2.503, 9.158, 18.763], [2.36, 8.127, 22.696], [0.597, 3.194, 24.511], [4.109, 7.014, 22.982], [5.854, 5.607, 22.497], [0.602, 1.478, 20.853], [9.96, 0.371, 15.064], [7.613, 0.387, 24.448], [5.919, 0.07, 20.228], [4.105, 3.198, 24.509], [0.603, 0.385, 24.454], [4.102, 1.763, 22.984], [2.216, 3.938, 18.781], [0.609, 7.011, 22.989], [7.758, 2.781, 19.046], [7.6, 3.197, 24.507], [4.274, 4.251, 20.26], [1.026, 6.682, 16.86], [0.626, 6.759, 20.742], [2.287, 1.371, 18.877], [9.351, 4.347, 24.084], [0.495, 9.426, 20.301], [5.93, 5.549, 20.454], [2.347, 0.35, 22.499], [9.35, 0.114, 20.407], [2.759, 0.446, 13.149], [0.49, 0.528, 16.723], [2.351, 4.346, 24.084], [2.337, 10.496, 20.367], [5.852, 2.878, 22.689], [0.754, 7.881, 18.797], [4.101, 5.638, 24.45], [0.599, 1.76, 22.982], [4.115, 8.446, 24.511], [9.355, 5.555, 20.324], [9.409, 4.009, 18.906], [5.854, 4.348, 24.078], [7.608, 8.447, 24.509], [5.859, 8.13, 22.687], [4.123, 8.028, 19.233], [7.403, 4.202, 20.38], [9.352, 5.607, 22.503], [2.343, 5.341, 20.386], [4.206, 3.237, 17.192], [9.362, 9.599, 24.08], [9.362, 8.128, 22.696], [0.604, 4.27, 20.692], [7.777, 9.531, 19.882], [9.383, 1.384, 18.806], [0.613, 8.443, 24.516], [6.893, 3.604, 17.485], [3.928, 2.635, 19.126], [0.538, 2.8, 19.247], [7.604, 1.763, 22.978], [5.862, 9.596, 24.079], [7.601, 6.711, 20.87], [4.159, 9.451, 20.678], [5.856, 0.354, 22.497], [7.6, 5.639, 24.456], [7.608, 7.014, 22.983], [4.105, 0.387, 24.452], [2.35, 2.875, 22.699], [9.357, 0.353, 22.492], [2.345, 5.602, 22.501], [5.716, 6.484, 18.661], [2.496, 6.69, 18.955], [4.169, 6.763, 20.886], [5.804, 1.568, 18.788], [0.603, 5.636, 24.461], [2.36, 9.596, 24.084], [7.591, 1.452, 20.805], [9.351, 2.881, 22.691], [5.724, 3.586, 14.902], [2.239, 3.767, 16.407], [4.086, 1.449, 20.812], [7.313, 5.486, 14.845], [1.684, 5.346, 14.799], [2.95, 0.92, 14.632], [7.531, 8.069, 18.054], [5.28, 5.44, 13.035], [10.432, 9.38, 17.624], [2.07, 0.06, 15.611], [5.816, 1.872, 16.245], [5.892, 5.284, 10.968], [7.21, 7.636, 13.484], [2.478, 2.361, 14.784], [5.594, 5.213, 16.663], [4.388, 0.734, 15.036], [2.102, 6.606, 15.776], [3.406, 5.987, 16.328], [10.462, 8.412, 14.325], [9.366, 6.954, 18.827], [0.62, 2.485, 17.124], [2.103, 7.836, 14.924]]}, "structure_after_r2SCAN": {"cell_angstrom": [10.5, 10.5, 30.0], "elements": "Si O Si O O O O O O Si O O Si O O O Si O O O Si O O O Si O O O O O Si O Si Si Si Si Si Si O O O O O Si Si O O O Si O O Si O Si Si O O Si O Si O O O O Si O O O O O Si O O O O Hf O O O O Hf O O Hf O Hf Hf O O O O O Hf O Hf O Hf O Hf Hf Hf O Hf O Hf O Hf O Hf O O Hf O O Hf O Hf O O O O O O Hf Hf Hf Hf O O O O Hf O O O O O O O O O Hf O O O Tb O O O P Tb O O O Tb Tb O O Tb O P O Tb O O O", "tags": "1101011001111011100000001111101011110001110010010010100110011011100100011222211212221212111121121112121222112221121122111211122112222222111122121111111111111111111111", "positions_angstrom": [[0.971, 5.437, 13.17], [7.646, 0.547, 15.474], [9.562, 9.841, 6.771], [7.819, 5.965, 10.147], [8.583, 8.67, 6.163], [9.566, 3.158, 11.174], [0.724, 9.246, 12.589], [3.155, 3.699, 8.326], [9.185, 4.072, 6.066], [2.875, 6.866, 11.117], [1.908, -0.071, 10.45], [0.768, 1.417, 12.153], [7.506, 7.485, 9.918], [2.905, 9.26, 8.059], [4.302, 9.607, 10.222], [5.564, 3.496, 9.911], [2.796, 9.344, 9.659], [1.441, 1.63, 7.762], [7.373, 2.01, 6.246], [2.531, 6.176, 7.776], [7.741, 3.559, 6.697], [5.068, 5.57, 8.056], [2.299, 7.861, 5.835], [6.284, 1.317, 8.517], [1.51, -0.012, 12.042], [1.423, 3.028, 10.107], [8.235, 8.516, 10.961], [1.868, 6.118, 12.039], [8.804, 7.676, 15.567], [8.574, 0.166, 7.788], [8.644, 0.517, 14.247], [7.752, 3.458, 8.353], [5.057, 8.666, 11.272], [6.744, 2.6, 9.369], [8.24, 2.607, 11.869], [6.539, 4.383, 13.687], [7.122, 0.737, 7.261], [2.515, 6.272, 6.158], [0.587, 4.054, 7.782], [6.098, 9.436, 12.229], [8.487, 1.751, 13.212], [3.623, 5.694, 10.19], [2.121, 0.061, 5.858], [1.067, 1.28, 6.193], [7.586, 6.935, 14.809], [4.037, 5.784, 5.682], [10.129, 0.573, 5.858], [8.55, 9.676, 13.333], [3.575, 5.255, 8.61], [0.416, 9.106, 7.283], [7.362, 3.892, 12.365], [7.108, 8.424, 6.862], [0.923, 3.899, 12.71], [5.492, 5.781, 6.495], [1.964, 9.177, 6.733], [5.91, 7.566, 10.427], [5.833, 9.047, 18.272], [1.657, 3.068, 8.498], [7.347, 8.009, 8.421], [0.607, 2.872, 11.497], [2.212, 7.888, 10.088], [6.373, 9.893, 6.702], [3.986, 7.67, 11.982], [10.287, 6.378, 13.582], [7.589, 8.779, 12.425], [0.985, 2.749, 5.484], [1.237, 5.369, 5.61], [7.466, 1.89, 10.669], [6.233, 7.219, 6.229], [6.572, 4.59, 6.169], [0.334, 4.105, 6.181], [6.427, 7.134, 15.931], [2.699, 8.968, 18.424], [2.569, 7.886, 22.352], [0.806, 2.953, 24.167], [4.318, 6.773, 22.639], [6.063, 5.366, 22.153], [0.801, 1.266, 20.52], [10.115, 0.34, 14.908], [7.822, 0.146, 24.104], [6.121, -0.162, 19.881], [4.314, 2.957, 24.166], [0.812, 0.144, 24.11], [4.311, 1.522, 22.641], [2.426, 3.746, 18.493], [0.818, 6.77, 22.646], [7.966, 2.574, 18.719], [7.809, 2.956, 24.163], [4.485, 4.042, 19.952], [1.254, 6.833, 16.445], [0.829, 6.56, 20.418], [2.45, 1.164, 18.514], [9.56, 4.106, 23.74], [0.698, 9.224, 19.966], [6.139, 5.334, 20.118], [2.556, 0.11, 22.156], [9.557, -0.104, 20.066], [2.887, 0.127, 13.018], [0.555, 0.448, 16.615], [2.559, 4.105, 23.741], [2.546, 10.288, 20.02], [6.061, 2.637, 22.346], [0.936, 7.7, 18.475], [4.31, 5.397, 24.107], [0.807, 1.519, 22.638], [4.324, 8.205, 24.167], [9.556, 5.351, 19.996], [9.602, 3.794, 18.613], [6.062, 4.107, 23.735], [7.817, 8.206, 24.165], [6.068, 7.89, 22.344], [4.321, 7.828, 18.87], [7.584, 3.968, 20.059], [9.56, 5.366, 22.16], [2.555, 5.162, 20.052], [4.388, 3.084, 16.925], [9.57, 9.358, 23.736], [9.571, 7.887, 22.352], [0.814, 4.082, 20.389], [7.982, 9.319, 19.56], [9.659, 1.142, 18.416], [0.822, 8.202, 24.173], [7.059, 3.411, 17.24], [4.11, 2.443, 18.828], [0.752, 2.64, 18.96], [7.813, 1.522, 22.634], [6.07, 9.355, 23.736], [7.811, 6.49, 20.532], [4.364, 9.227, 20.333], [6.065, 0.113, 22.153], [7.808, 5.398, 24.113], [7.817, 6.773, 22.64], [4.314, 0.146, 24.109], [2.559, 2.634, 22.355], [9.566, 0.112, 22.149], [2.554, 5.361, 22.157], [5.916, 6.294, 18.353], [2.664, 6.491, 18.608], [4.36, 6.553, 20.533], [5.972, 1.357, 18.481], [0.812, 5.394, 24.118], [2.569, 9.355, 23.741], [7.824, 1.228, 20.45], [9.56, 2.64, 22.347], [5.972, 3.284, 14.69], [2.431, 3.596, 16.083], [4.25, 1.221, 20.475], [7.526, 5.27, 14.7], [1.885, 5.247, 14.59], [3.08, 0.56, 14.506], [7.764, 7.899, 17.697], [5.384, 5.285, 13.089], [10.509, 9.173, 17.315], [2.085, -0.209, 15.447], [5.896, 1.592, 16.033], [5.905, 5.284, 10.965], [7.375, 7.416, 13.272], [2.75, 2.047, 14.625], [5.764, 5.019, 16.412], [4.488, 0.267, 14.951], [2.402, 6.528, 15.46], [3.599, 5.84, 16.126], [10.726, 8.347, 14.483], [9.593, 6.713, 18.489], [0.784, 2.424, 16.838], [2.531, 7.678, 14.527]]}, "notes_on_the_results": {"known_limit": "Where our DFT code holds a lanthanide's 4f shell in the core, it uses pslibrary's PAW files with an added f projector. That projector was set by agreement with VASP, so a repeat in VASP isn't wholly independent. "}, "run_times": ["melt and quench of 2 cells with the learned potential PET-MAD, 64 runs (166 atoms): 2,420 to 5,360 s each on 4 vCPUs (AMD EPYC, Intel Xeon).", "r²SCAN relaxation in our DFT code, 128 runs (166 atoms): 146 to 1,028 s each on 16 vCPUs (AMD EPYC, Intel Xeon).", "HSE06 single point in our DFT code, 4 runs (166 atoms): 544 to 955 s each on 16 vCPUs (AMD EPYC, Intel Xeon)."]}